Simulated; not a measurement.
{"material": "amorphous Si₂N₂O", "defect": "Mo in place of Si", "method": "These results are calculated by density functional theory, in the hybrid HSE06 unless a key names another functional. The film is modelled by 6 periodic cells, with no surface, which were chosen from 32 for a low energy, a wide gap and few dangling bonds. First the learned potential PET-MAD-S 1.6 quenched 1 from the melt at about 60 K/ps, with springs to keep hot anions from pairing; learned NEP potentials quenched 5 from the melt at about 4 K/ps and a chosen density, with springs against gas molecules, and the learned PET-MAD-S 1.6 annealed those. r²SCAN then aged each by keeping whichever of over 100 local disturbances lowered it, and r²SCAN+rVV10 relaxed it to zero stress. Plain r²SCAN then relaxed its atoms once more. Each site is a random Si atom of a cell. The film only relaxes about the defect, and isn't melted or annealed with it, so an impurity that was there during growth may be bonded otherwise. Our plane-wave PAW DFT code relaxed each charge at fixed volume and spin, first in r²SCAN (500 eV) from distorted starts and from the neighbouring charges' structures, and then in HSE06 (450 eV) from the best of those, at the k-point (¼, ¼, ¼), with Γ too for the band edges. Spin–orbit coupling and zero-point motion are left out. Charged cells have Kumagai and Oba's correction, and vertical levels that of Gake et al., both in our own code, with the film's dielectric constants from perturbation theory in r²SCAN, at Γ in one to three of its cells.", "known_error": "In our tests, mostly on vacancies, H and main-group guests in oxides and nitrides, a site's thermodynamic level in HSE06 moved by 0.05 eV in VASP at the same structures (root mean square), by 0.2 in a cell four times as large, and by 0.2 with 60% more starts, which moved a mean of six sites by 0.1. Most hardly moved, and a few by 1 eV or more. Those starts moved HSE06's vertical levels by 0.4 eV, and formation energies in both HSE06 and r²SCAN by 0.2, apart from two sites in Si₃N₄. Where we compared them, HSE06's gaps of such cells lay from about 1.5 eV under measured ones (SiO₂ and AlN) to about 1 over (Nb₂O₅), so whether a level near an edge is in a real film's gap isn't settled.", "check_against_measurements": "We found no measured level of an identified defect in an amorphous nitride. In HSE06, eleven vertical levels in amorphous oxides were 0.9 eV from measured absorption, photoemission and detrapping energies (root mean square), which misses our bar of 0.6, though an absorption also has the attraction that these leave out. The error in a change was 1.2 eV, against 2.1 for predicting none. HSE06's thermodynamic levels in two silicate glasses failed against redox potentials in melts: under 80% of pairs were in order, and changes were worse than predicting none. A melt compensates each charge and these cells don't, and the errors follow the defect's charge, by about 1 eV for each unit.", "definitions": "A level is the Fermi level at which two relaxed charges are equal in energy, whatever barrier lies between them. A vertical level keeps the atoms of its first charge, and has no attraction between electron and hole. Each method's edges are its own highest filled and lowest empty levels of the same cell with nothing added. They can be tail states, and they and the film's own traps can lie on the miscoordinated atoms that a fast quench leaves. U is the level at which a charge gains an electron less that at which it loses one. It is given only at sites where every carrier is on or beside the defect, and the spin on the Mo changes in both steps with no bond between anions made or broken, so its mean needn't be the difference of the mean levels. A carrier counts as spread if under about half of it lies in a sphere of 15 atoms' volume. So small a cell can't hold a shallow, hydrogen-like state. A state with no unpaired electron is spin-restricted. Each method has its own state of each charge, which is the lowest that it found, except that one with a spread carrier has to be 0.7 eV lower to count, and one with a carrier trapped elsewhere 0.5 eV. Charges that weren't tried can be lower, as the film itself can trap further carriers. A bond is any contact within 0.45 Å of the covalent radii's sum that no third atom bridges at over 80°. Formation energies have the Fermi level at the method's own valence edge, and exchange atoms with bcc Mo and Si. They leave out what the glass itself gained, where undoing the defect shows a gain. If the Mo held all the change, its formal valence would be the charge plus 4. An atom's spin or share is that in its Voronoi cell.", "charges_tried": ["+2", "+1", "0", "−1"], "site": "4 of 6", "place_angstrom": [4.01, 2.37, 2.79], "bonds_of_the_Si_that_was_there_in_r2scan": "O at 1.67, N at 1.69, N at 1.72, N at 1.73 Å", "the_host_cells_atoms_by_number_of_bonds_in_r2scan": {"N": {"2": 1, "3": 42, "4": 1}, "O": {"2": 21, "3": 1}, "Si": {"4": 43, "5": 1}}, "structure_before_relaxing_made_from_the_r2scan_host": {"lattice_angstrom": [[10.914, -0.054, 0.13], [-0.053, 10.966, 0.241], [0.13, 0.241, 10.804]], "positions_angstrom": {"N1": [7.07, 7.89, 7.65], "N2": [8.35, 8.56, 3.06], "N3": [9.15, 5.31, 3.82], "N4": [4.66, 2.95, 1.29], "N5": [0.16, 7.31, 9.92], "N6": [0.18, 7.77, 3.77], "N7": [9.4, 1.36, 2.13], "N8": [4.72, 7.59, 9.45], "N9": [7.15, 4.11, 5.3], "N10": [1.96, 6.48, 0.44], "N11": [10.13, 6.5, 1.86], "N12": [2.48, 6.41, 8.42], "N13": [0.32, 10.53, 9.38], "N14": [7.04, 9.57, 5.29], "N15": [10.69, 0.41, 7.08], "N16": [4.58, 2.88, 9.33], "N17": [0.65, 8.8, 1.21], "N18": [1.11, 5.06, 3.79], "N19": [4.57, 0.67, 7.57], "N20": [6.7, 1.43, 5.86], "N21": [6.26, 9.37, 9.93], "N22": [10.74, 10.15, 3.73], "N23": [9.74, 8.45, 8.15], "N24": [2.72, 9.41, 2.91], "N25": [6.81, 4.29, 10.28], "N26": [9.08, 0.67, 4.9], "N27": [0.22, 2.04, 4.36], "N28": [8.83, 8.58, 10.92], "N29": [4.14, 2.86, 6.56], "N30": [2.09, 1.67, 8.58], "N31": [4.63, 4.91, 4.65], "N32": [6.81, 4.12, 2.55], "N33": [9.22, 5.74, 6.67], "N34": [9.28, 2.9, 6.58], "N35": [4.42, 7.42, 1.33], "N36": [1.86, 0.17, 0.3], "N37": [9.03, 4.03, 0.93], "N38": [4.16, 11.0, 5.42], "N39": [3.83, 0.69, 2.48], "N40": [4.1, 5.25, 10.42], "N41": [7.07, 0.14, 3.15], "N42": [5.15, 9.08, 3.41], "N43": [2.75, 3.19, 3.56], "N44": [4.99, 5.14, 7.8], "O45": [4.12, 9.87, 0.55], "O46": [9.26, 8.27, 5.68], "O47": [2.71, 5.19, 6.16], "O48": [7.08, 1.91, 0.96], "O49": [8.5, 10.62, 9.13], "O50": [2.2, 10.32, 7.25], "O51": [0.53, 4.55, 7.42], "O52": [0.39, 3.21, 2.02], "O53": [0.66, 7.03, 6.59], "O54": [3.16, 6.91, 3.8], "O55": [2.4, 3.08, 10.89], "O56": [7.64, 10.5, 0.95], "O57": [7.62, 6.35, 1.67], "O58": [9.33, 3.99, 8.99], "O59": [6.92, 3.19, 7.84], "O60": [5.27, 2.46, 3.88], "O61": [7.24, 6.82, 5.12], "O62": [8.61, 6.26, 9.69], "O63": [4.64, 9.01, 7.33], "O64": [10.91, 2.27, 10.65], "O65": [2.31, 8.95, 9.78], "O66": [3.49, 5.1, 2.18], "Si67": [10.14, 1.57, 5.9], "Si68": [4.92, 8.69, 10.79], "Si69": [10.18, 0.81, 3.57], "Si70": [3.12, 10.66, 1.51], "Si71": [9.83, 4.28, 7.47], "Si72": [10.1, 2.67, 1.21], "Si73": [4.06, 10.4, 3.85], "Si74": [8.49, 4.71, 10.17], "Si75": [4.24, 4.56, 6.29], "Si76": [7.34, 8.14, 6.09], "Si77": [5.95, 3.99, 4.05], "Si78": [0.45, 7.12, 0.78], "Si79": [3.76, 2.05, 8.1], "Si80": [3.02, 5.13, 3.75], "Si81": [7.46, 0.29, 4.84], "Si82": [9.49, 7.61, 9.65], "Si83": [1.08, 3.31, 3.5], "Si84": [1.27, 9.93, 10.63], "Si85": [4.96, 1.43, 6.0], "Si86": [6.85, 9.4, 3.58], "Si87": [3.91, 3.59, 10.72], "Si88": [3.82, 10.33, 7.02], "Si89": [7.53, 2.85, 6.39], "Si90": [1.83, 7.37, 9.63], "Si91": [4.12, 6.09, 8.93], "Si92": [8.19, 5.49, 5.26], "Si93": [9.91, 10.19, 8.44], "Si94": [7.82, 0.76, 1.75], "Si95": [9.74, 8.76, 4.12], "Si96": [0.96, 9.08, 2.88], "Si97": [5.79, 8.5, 8.45], "Si98": [8.3, 4.97, 2.28], "Si99": [8.69, 7.56, 1.66], "Si100": [5.88, 3.93, 8.82], "Si101": [3.5, 6.02, 0.91], "Si102": [1.57, 5.78, 7.13], "Si103": [6.31, 3.32, 1.07], "Si104": [1.55, 1.88, 10.25], "Si105": [3.93, 7.98, 2.88], "Si106": [10.0, 7.32, 6.88], "Si107": [7.79, 9.88, 10.4], "Si108": [1.26, 0.34, 7.84], "Si109": [10.73, 6.05, 3.49], "Mo110": [4.01, 2.37, 2.79]}}, "gap_in_hse06_ev": 4.78, "gap_in_r2scan_ev": 3.81, "levels": [{"charges": "+2/+1", "above_valence_edge_in_hse06_ev": 0.79, "below_conduction_edge_in_hse06_ev": 3.99, "above_valence_edge_in_r2scan_ev": 0.32}, {"charges": "+1/0", "above_valence_edge_in_hse06_ev": 1.91, "below_conduction_edge_in_hse06_ev": 2.87, "above_valence_edge_in_r2scan_ev": 1.38}, {"charges": "0/−1", "above_valence_edge_in_hse06_ev": 3.36, "below_conduction_edge_in_hse06_ev": 1.42, "above_valence_edge_in_r2scan_ev": 2.79}], "vertical_levels": [{"from_charge": "+2", "to_charge": "+1", "above_valence_edge_in_hse06_ev": 2.05, "below_conduction_edge_in_hse06_ev": 2.73}, {"from_charge": "+1", "to_charge": "+2", "above_valence_edge_in_hse06_ev": -0.49, "below_conduction_edge_in_hse06_ev": 5.27, "notes_on_hse06": ["Here it lies within the valence band."]}, {"from_charge": "+1", "to_charge": "0", "above_valence_edge_in_hse06_ev": 3.37, "below_conduction_edge_in_hse06_ev": 1.41}, {"from_charge": "0", "to_charge": "+1", "above_valence_edge_in_hse06_ev": 0.8, "below_conduction_edge_in_hse06_ev": 3.98}, {"from_charge": "0", "to_charge": "−1", "above_valence_edge_in_hse06_ev": 4.17, "below_conduction_edge_in_hse06_ev": 0.61}, {"from_charge": "−1", "to_charge": "0", "above_valence_edge_in_hse06_ev": 2.48, "below_conduction_edge_in_hse06_ev": 2.3}], "u_by_charge_in_hse06_ev": {"+1": 1.12, "0": 1.45}, "states_in_hse06": [{"charge": "+2", "unpaired_electrons": 0, "lowest_of_the_charges_tried_at_fermi_levels": "below 0.79 eV", "formation_energy_in_r2scan_ev": 2.35, "correction_included_in_hse06_ev": 1.36, "bonds_of_the_added_Mo": "N at 1.70, O at 1.82, N at 1.83, N at 1.85 Å", "other_minima": [{"uncorrected_energy_over_this_in_hse06_ev": 0.83, "unpaired_electrons": 2, "carriers": "some trapped elsewhere in the film"}], "unpaired_electrons_tried_in_either_method": [0, 2], "starts": {"HSE06": 2, "r²SCAN": 15}, "largest_force_ev_per_angstrom": 0.023, "relaxed_positions_of_atoms_that_moved_over_0.15_angstrom": {"N39": [4.11, 0.48, 2.27], "N43": [2.55, 2.75, 3.22], "O45": [4.08, 9.71, 0.44], "O52": [0.24, 3.39, 2.03], "O54": [3.19, 7.08, 3.88], "O60": [5.36, 2.53, 4.04], "O66": [3.4, 5.1, 2.33], "Si70": [3.14, 10.51, 1.43], "Si80": [3.02, 5.45, 3.9], "Si103": [6.44, 3.4, 1.03]}}, {"charge": "+1", "unpaired_electrons": 1, "carriers": "on or beside the defect", "lowest_of_the_charges_tried_at_fermi_levels": "above 0.79 eV and below 1.91 eV", "formation_energy_in_r2scan_ev": 2.67, "correction_included_in_hse06_ev": 0.42, "bonds_of_the_added_Mo": "N at 1.72, N at 1.90, N at 1.93, O at 1.95, O at 2.63 Å", "atoms_with_most_spin": [{"atom": "Mo110", "spin": 0.82}], "unpaired_electrons_tried_in_either_method": [1], "starts": {"HSE06": 1, "r²SCAN": 9}, "largest_force_ev_per_angstrom": 0.013, "relaxed_positions_of_atoms_that_moved_over_0.15_angstrom": {"N4": [4.79, 3.03, 1.12], "N39": [4.07, 0.56, 2.3], "N43": [2.46, 2.74, 3.57], "O45": [4.09, 9.7, 0.47], "O47": [2.73, 5.35, 6.05], "O52": [0.27, 3.35, 2.06], "O55": [2.51, 2.94, 11.01], "O60": [5.26, 2.44, 4.11], "O66": [3.36, 4.99, 2.32], "Si80": [2.99, 5.41, 3.9], "Si83": [0.89, 3.35, 3.56], "Si85": [4.95, 1.5, 5.85], "Si103": [6.45, 3.34, 0.99], "Mo110": [3.92, 2.44, 2.69]}}, {"charge": "0", "unpaired_electrons": 2, "carriers": "on or beside the defect", "lowest_of_the_charges_tried_at_fermi_levels": "above 1.91 eV and below 3.36 eV", "formation_energy_in_r2scan_ev": 4.04, "bonds_of_the_added_Mo": "N at 1.92, N at 1.92, N at 1.95, O at 2.04, O at 2.47 Å", "atoms_with_most_spin": [{"atom": "Mo110", "spin": 1.6}], "other_minima": [{"uncorrected_energy_over_this_in_hse06_ev": 0.2, "unpaired_electrons": 0}], "unpaired_electrons_tried_in_either_method": [0, 2], "starts": {"HSE06": 2, "r²SCAN": 11}, "largest_force_ev_per_angstrom": 0.023, "relaxed_positions_of_atoms_that_moved_over_0.15_angstrom": {"N4": [4.83, 3.0, 1.13], "N18": [1.0, 5.14, 3.85], "N19": [4.6, 0.75, 7.44], "N39": [3.88, 0.58, 2.39], "N43": [2.59, 3.32, 3.92], "O45": [4.09, 9.71, 0.53], "O47": [2.76, 5.34, 6.05], "O55": [2.57, 2.9, 11.06], "O60": [5.22, 2.41, 4.09], "O66": [3.38, 4.91, 2.25], "Si80": [2.94, 5.14, 3.89], "Si83": [0.93, 3.41, 3.64], "Si85": [4.94, 1.54, 5.8], "Si101": [3.44, 5.89, 0.97], "Si103": [6.46, 3.32, 1.01], "Mo110": [3.78, 2.5, 2.65]}}, {"charge": "−1", "unpaired_electrons": 1, "carriers": "on or beside the defect", "lowest_of_the_charges_tried_at_fermi_levels": "above 3.36 eV", "formation_energy_in_r2scan_ev": 6.83, "correction_included_in_hse06_ev": 0.1, "bonds_of_the_added_Mo": "N at 1.94, N at 1.95, N at 2.02, O at 2.10, O at 2.45 Å", "atoms_with_most_spin": [{"atom": "Mo110", "spin": 0.8}], "other_minima": [{"uncorrected_energy_over_this_in_hse06_ev": 0.17, "unpaired_electrons": 3}], "unpaired_electrons_tried_in_either_method": [1, 3], "starts": {"HSE06": 2, "r²SCAN": 16}, "largest_force_ev_per_angstrom": 0.012, "relaxed_positions_of_atoms_that_moved_over_0.15_angstrom": {"N4": [4.8, 2.98, 1.08], "N18": [0.97, 5.16, 3.85], "N39": [3.98, 0.59, 2.39], "N43": [2.58, 3.37, 3.98], "O47": [2.75, 5.35, 6.08], "O60": [5.24, 2.33, 4.22], "O66": [3.38, 4.94, 2.26], "Si80": [2.95, 5.15, 3.9], "Si83": [0.94, 3.42, 3.64], "Si85": [4.96, 1.54, 5.8], "Mo110": [3.81, 2.58, 2.71]}}]}